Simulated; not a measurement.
{"formula": "Ca6Pd2N", "space_group": "P2_1/c", "property": "Bader charges", "method": {"name": "r²SCAN, with Bader's analysis of the density", "program": "our DFT code", "known_error": "In our tests on over 100 crystals, our DFT code's and VASP's mean charges of an element differed by 0.01 e in the median, and by about 0.3 e at most, in perchlorates, where our DFT code's match a calculation with all the electrons."}, "notes": ["A Bader charge is not an oxidation state: in a salt it's usually smaller, and in an alloy it also counts how the atoms share the space.", "Our own script averages the atoms' charges, and gives any maximum of the density on a bond between two like atoms of a non-metal or metalloid to those atoms."], "caution": "Some of these results are doubtful; see the notes after them.", "values": {"mean_charges_e": null}, "structure": {"cell": {"a": 6.696, "b": 7.488, "c": 11.529, "beta": 124.56}, "sites": [["Ca", "4e", 0.126, 0.0341, 0.2386], ["Ca", "4e", 0.2089, 0.71, 0.0565], ["Ca", "4e", 0.3573, 0.1568, 0.0568], ["Pd", "4e", 0.2844, 0.0998, 0.7491], ["N", "2a", 0, 0, 0]], "relaxed_in": "r²SCAN", "starting_structure": "a calculated one from the Alexandria database"}, "ground_state": {"method": "r²SCAN", "program": "our DFT code", "energy_above_hull_meV_per_atom": 22, "magnetic_order": "ferromagnetic", "kind_of_order_is_decided_in_this_method": false}, "notes_on_the_results": {"notes": ["A run for this analysis departs from the ground state's: a moment differs by 0.31 μB. So one of the two isn't converged, or they are in different states. For that reason its figures, which follow, don't count as the crystal's values.", "Bader charges, in e, as each element's mean: Ca +1.25, Pd −2.72 and N −2.06.", "The atoms' regions have mean volumes, in Å³, of: Ca 17.6, Pd 56.1 and N 20.4.", "The remaining notes are on the crystal's structure and ground state.", "The magnetic order is undecided, since no order with opposed spins was tried. DFT often gives a metal weak moments that the real one lacks, so this one's may not be real."]}, "run_times": {"this_property": ["Our DFT code, r²SCAN single point with Bader charges (18 atoms, 200 k-points, spin-polarised): 4.3 min on 16 vCPUs (AMD EPYC)."]}}